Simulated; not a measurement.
{"formula": "KSr4(BO3)3", "space_group": "Ama2", "property": "Pockels effect", "method": {"name": "r²SCAN perturbation theory for χ⁽²⁾, the Raman tensors, the Born charges and the vibrations at Γ, in a clamped cell at 0 K and at low optical frequency", "program": "The DFT code, with our own scripts for combining those by Veithen, Gonze and Ghosez's formula", "known_error": "In our tests on ten bulk crystals with gaps over 1.5 eV in r²SCAN, a main entry was typically 16% from the measured one and 0.6 to 1.3 times it, but three or four times off against films of AlN and GaN, and other entries were rougher."}, "notes": ["r is in Voigt's notation, with x, y and z along a, b and c. Symmetry gives the entries that aren't listed, and all change sign in the inverted crystal.", "Each largest value is over all polarisations of the light and directions of the field. The field's sense, which isn't given, is the one that makes r positive, and its parts' signs follow that.", "A field E changes the refractive index n by −n³rE/2.", "The remaining notes are on the crystal's structure and ground state.", "The gap in r²SCAN is typically 20 to 30% too narrow, by our tests."], "values": {"largest_r_pm_per_V": 1.35, "largest_n3r_pm_per_V": 6.76, "largest_n3r_over_the_permittivity_along_the_field_pm_per_V": 0.7, "of_the_largest_r": {"light_polarised": "at θ = 48° from z and φ = 90° from x", "field": "at θ = 73° from z and φ = 90° from x", "electrons_part_pm_per_V": 0.38, "ions_part_pm_per_V": 0.96, "clamped_permittivity_along_the_field": 9.75, "vibrations_that_give_most": [{"frequency_cm-1": 141, "part_pm_per_V": 0.45, "kinetic_energy": "65% on O, 15% on Sr and 14% on K"}, {"frequency_cm-1": 222, "part_pm_per_V": 0.24, "kinetic_energy": "71% on O, 16% on Sr and 12% on B"}]}, "r_pm_per_V": {"r42": 1.3, "r23": 0.78, "r51": -0.58, "r13": -0.54, "r33": -0.1}, "electrons_parts_pm_per_V": {"r42": 0.35, "r23": 0.37, "r51": -0.11, "r13": -0.12, "r33": -0.09}, "ions_parts_pm_per_V": {"r42": 0.94, "r23": 0.41, "r51": -0.46, "r13": -0.42, "r33": 0.0}, "refractive_indices_for_light_polarised": {"along a": 1.706, "along b": 1.696, "along c": 1.732}}, "structure": {"cell": {"a": 11.033, "b": 11.971, "c": 6.89}, "sites": [["K", "4b", 0.25, 0.0832, 0.0024], ["Sr", "4a", 0, 0, 0.4566], ["Sr", "4b", 0.25, 0.3544, 0.2362], ["Sr", "8c", 0.0298, 0.2851, 0.6031], ["B", "4a", 0, 0, 0.8867], ["B", "4b", 0.25, 0.1246, 0.43], ["B", "4b", 0.25, 0.3296, 0.8153], ["O", "4a", 0, 0, 0.0858], ["O", "4b", 0.25, 0.0454, 0.5723], ["O", "4b", 0.25, 0.3541, 0.6206], ["O", "8c", 0.0257, 0.4022, 0.2865], ["O", "8c", 0.1419, 0.1659, 0.3501], ["O", "8c", 0.1419, 0.3132, 0.916]], "relaxed_in": "r²SCAN", "starting_structure": "a measured one from the Crystallography Open Database"}, "ground_state": {"method": "r²SCAN", "program": "dft", "energy_above_hull_meV_per_atom": 0, "magnetic_order": "none"}, "notes_on_the_results": {"notes": ["The electrons' response keeps r²SCAN's own gap, which is about 5.0 eV on its k-mesh, though a mesh can miss the band edges. The cell is clamped, as above its acoustic resonances, so the part that a piezoelectric strain adds is left out.", "The product n³r is largest for about the same light and field as r.", "The ratio of n³r to the clamped permittivity along the field is largest for about the same light and field as r."]}, "run_times": {"this_property": ["r²SCAN DFPT Raman tensors and χ⁽²⁾ with their ground state (34 atoms, 18 k-points, further k-points of its own for the field's response): 2.2 min on 16 vCPUs (Intel Xeon).", "r²SCAN DFPT Γ-point phonons, permittivity and Born charges with their ground state (34 atoms, 24 k-points, further k-points of its own for the field's response): 2.6 min on 16 vCPUs (Intel Xeon).", "Together these used 76 vCPU-minutes."]}}